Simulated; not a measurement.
{"reaction": "FeCpI(CO)2 → FeI(CO)2 + Cp", "what": "Loss of Cp from dicarbonyl(cyclopentadienyl)iodoiron as a radical, in the gas", "ligands": {"Cp": "cyclopentadienyl", "CO": "carbonyl"}, "about": "Each species is calculated as one uncharged molecule in vacuum, in its lowest form found, whatever its form in a real solid, liquid or vapour. Molecules are chosen to fill series, and some have never been made.", "series": ["Loss of Cp from FeCp(CO)2Z as a radical, in the gas"], "method": {"program": "The DFT code, in Gaussian basis sets, with all electrons and scalar relativity (X2C).", "structures": "Shapes, conformers and spins were searched with the learned potential OrbMol-v2. The lowest few of each spin were then relaxed in PBE0-D3(BJ), which also gave the harmonic vibrations. That used x2c-TZVPPall on C and H, and the energies' basis on other atoms.", "energies": "Single points on those structures, each with a search for lower electronic states, in x2c-TZVPPall (quadruple zeta from K on) with added diffuse functions, and with no counterpoise correction. Open shells are unrestricted, and so is a singlet where that lowers it. Each species has the spin that is lowest in ωB97M-V, which is the main method. ωB97M(2) is a double hybrid. Its second-order term can fail badly for a partly filled d shell, above all in the first row.", "CCSD(T)": "On restricted Hartree–Fock orbitals, in x2c-TZVPPall, plus MP2's change on going to x2c-QZVPPall with added diffuse functions. Hf to Hg instead have cc-pwCVTZ-PP and cc-pwCVQZ-PP, with core potentials. The valence is correlated, with any shells just under it, and the rest is frozen. It isn't extrapolated to a complete basis.", "thermal_terms": "An ideal gas at 1 bar, of rigid rotors with PBE0-D3(BJ)'s unscaled harmonic vibrations. The entropy of modes under about 100 cm⁻¹ is damped by Grimme's formula. Only one conformer counts, so entropies and free energies of floppy molecules are rough. All the methods share these terms, and the spin–orbit shift.", "charges_and_bond_orders": "Intrinsic charges and spin populations come from the DFT code's own form of intrinsic atomic orbitals, and bond orders are Wiberg–Mayer indices in similar orbitals.", "spin_orbit_coupling": "Its shift is that of self-consistent two-component PBE0, in a triple-zeta basis with spin–orbit core potentials on heavy atoms. A light degenerate radical has its first-order lowering instead, and a free F, Cl or Br atom has its hydride's shift plus that lowering (an atom's from the DFT code's built-in PBE atom)."}, "check_against_measurements": "This reaction counts as unchecked, as the check had too few cases like it. On 30 measured transition metals' bond enthalpies (nearly all to F, Cl or methyl, and none of them to Zr or Hf), ωB97M-V is off by a mean of 18 kJ/mol (4.8%), and passes the marks that were set beforehand.", "check_of_the_search": "Of 139 random reactions that were searched again, with 2.5 times the effort and other random starts, 0 of 263 species and 2 of 32 saddles came out over 4 kJ/mol lower. The largest fall in a barrier was 41 kJ/mol (13%). The reaction enthalpies moved by a mean of 0.1 kJ/mol (0.04%). That leaves out 1 whose repeat hadn't ended.", "doubts": ["Some of these results are doubtful; see the notes after them."], "products_less_reactants": {"enthalpy_at_298_K_kJ_per_mol": {"ωB97M-V": 278.9, "PBE0-D3(BJ)": 271.5, "r²SCAN-D4": 327.1, "ωB97M(2)": 501.9, "CCSD(T)": 374.7}, "agreement": "The 5 values agree on its sign. They span 230 kJ/mol, or 83% of ωB97M-V's.", "its_parts_kJ_per_mol": {"ωB97M-V electronic energy": 298.3, "spin–orbit shift": 0.9, "PBE0-D3(BJ) zero-point energy": -28.1, "heating to 298 K": 7.7}, "PBE0-D3(BJ)_entropy_at_298_K_J_per_mol_K": 240, "ωB97M-V_Gibbs_energy_at_1_bar_kJ_per_mol": {"298 K": 207, "500 K": 159, "700 K": 111}, "D3(BJ)_dispersion's_part_of_PBE0's_value_kJ_per_mol": 21.8}, "the_broken_bond_in_PBE0-D3(BJ)": {"ligand": "Cp", "binds": "by 5 of its 5 possible donor atoms", "distances_Å": {"Fe–C": [2.068, 2.069, 2.094, 2.094, 2.11]}, "sum_of_those_bonds'_orders": 1.37, "ligand's_intrinsic_charge_e": -0.2, "ligand's_Bader_charge_e": -0.13, "electronic_energy_to_part_the_unrelaxed_fragments_kJ_per_mol": 425, "their_relaxation_afterwards_kJ_per_mol": {"the rest": -119, "the ligand": -15}}, "ceilings_on_the_rate": {"method": "A rough ceiling, as no path was searched: the equilibrium constant, times the rate at which the two products would rejoin if every collision of hard spheres 5 Å across did so, and at most kT/h. A barrier to rejoining, a change of spin or the need to line up makes the real rate lower, perhaps by powers of ten. It's the forward rate alone, in the high-pressure limit, so a small molecule at a reactor's pressure can be far slower, and a surface far faster. The rates aren't checked against measurements, and an error of 10 kJ/mol changes one 8-fold at 300 °C. The methods share their entropies, whose error can be tenfold too, and isn't in the spread.", "200 °C": {"log10_of_the_rate_per_s": {"PBE0-D3(BJ)": -7.7, "r²SCAN-D4": -13.8, "ωB97M(2)": -33.1, "CCSD(T)": -19.1}, "spread_across_methods_in_powers_of_ten": 25.4, "in_ωB97M-V": {"set_by": "the products' parting", "ΔH_kJ_per_mol": 280, "log10_of_the_prefactor_of_exp(−ΔH/RT)_per_s": 22.4}}, "300 °C": {"log10_of_the_rate_per_s": {"PBE0-D3(BJ)": -2.5, "r²SCAN-D4": -7.6, "ωB97M(2)": -23.5, "CCSD(T)": -11.9}, "spread_across_methods_in_powers_of_ten": 21.0, "in_ωB97M-V": {"set_by": "the products' parting", "ΔH_kJ_per_mol": 280, "log10_of_the_prefactor_of_exp(−ΔH/RT)_per_s": 22.3}}, "400 °C": {"log10_of_the_rate_per_s": {"PBE0-D3(BJ)": 1.1, "ωB97M(2)": -16.8, "CCSD(T)": -6.9}, "spread_across_methods_in_powers_of_ten": 17.9, "in_ωB97M-V": {"set_by": "the products' parting", "ΔH_kJ_per_mol": 279, "log10_of_the_prefactor_of_exp(−ΔH/RT)_per_s": 22.2}}}, "species": [{"species": "FeCpI(CO)2", "name": "dicarbonyl(cyclopentadienyl)iodoiron", "formula": "C7H5FeIO2", "spin": "singlet", "spins_tried": ["singlet", "triplet", "quintet"], "starts_relaxed": {"by the learned potential": 38, "by DFT, until clearly higher": 4}, "in_PBE0-D3(BJ)": {"bonds_to_the_centre": [{"ligand": "Cp", "count": 1, "binds": "by 5 of its 5 possible donor atoms", "distances_Å": {"Fe–C": [2.068, 2.069, 2.094, 2.094, 2.11]}, "sum_of_those_bonds'_orders": 1.37, "ligand's_intrinsic_charge_e": -0.2}, {"ligand": "I", "count": 1, "distances_Å": {"Fe–I": 2.588}, "bond_order": 0.56, "relaxed_force_constant_N_per_m": 130, "ligand's_intrinsic_charge_e": -0.37}, {"ligand": "CO", "count": 2, "distances_Å": {"Fe–C": 1.763}, "bond_order": 0.89, "relaxed_force_constant_N_per_m": 303, "ligand's_intrinsic_charge_e": -0.05}], "angles_degrees": {"C–Fe–C": [94], "C–Fe–Cp": [126], "C–Fe–I": [87], "Cp–Fe–I": [124]}, "centre's_charge_e": {"intrinsic": 0.67, "Bader": 0.8}, "dipole_moment_D": 5.32, "highest_filled_level_eV": -6.31, "orbital_gap_eV": 4.51, "zero_point_energy_kJ_per_mol": 274.1, "entropy_at_298_K_J_per_mol_K": 439, "strongest_harmonic_infrared_bands_[cm⁻¹,km/mol]": [[583, 62], [592, 84], [649, 53], [2122, 743], [2153, 680]], "atoms_Å": "Fe 0.000 0.000 0.000; C 1.450 1.514 -0.238; C 1.071 1.409 1.118; C 1.371 0.082 1.547; C 1.921 -0.618 0.452; C 1.968 0.271 -0.663; H 1.295 2.375 -0.867; H 0.626 2.188 1.715; H 1.192 -0.324 2.530; H 2.235 -1.650 0.456; H 2.321 0.036 -1.654; I -1.577 1.288 -1.597; C -1.379 -0.182 1.083; O -2.239 -0.296 1.817; C -0.372 -1.449 -0.933; O -0.569 -2.398 -1.527"}}, {"species": "FeI(CO)2", "name": "dicarbonyliodoiron", "formula": "C2FeIO2", "spin": "quartet", "⟨S²⟩_in_ωB97M-V": 3.811, "spins_tried": ["doublet", "quartet"], "electronic_energies_of_other_low_spins_over_this_one_kJ_per_mol": {"doublet": {"ωB97M-V": 46.8, "PBE0-D3(BJ)": 38.8, "r²SCAN-D4": -1.5, "ωB97M(2)": -50.8}}, "starts_relaxed": {"by the learned potential": 34, "by DFT, until clearly higher": 11}, "in_PBE0-D3(BJ)": {"bonds_to_the_centre": [{"ligand": "I", "count": 1, "distances_Å": {"Fe–I": 2.477}, "bond_order": 0.58, "relaxed_force_constant_N_per_m": 149, "ligand's_intrinsic_charge_e": -0.58}, {"ligand": "CO", "count": 2, "distances_Å": {"Fe–C": 1.91}, "bond_order": 0.66, "relaxed_force_constant_N_per_m": 137, "ligand's_intrinsic_charge_e": -0.14}], "angles_degrees": {"C–Fe–C": [115], "C–Fe–I": [122]}, "centre's_charge_e": {"intrinsic": 0.85, "Bader": 0.89}, "centre's_intrinsic_spin_population": 3.04, "dipole_moment_D": 3.45, "highest_filled_level_eV": -6.7, "orbital_gap_eV": 3.32, "zero_point_energy_kJ_per_mol": 40.6, "entropy_at_298_K_J_per_mol_K": 393, "strongest_harmonic_infrared_bands_[cm⁻¹,km/mol]": [[225, 20], [334, 63], [357, 62], [2106, 1753], [2188, 497]], "atoms_Å": "Fe 0.000 0.000 0.000; I 1.099 -1.446 -1.685; C 0.002 1.905 -0.129; O 0.055 3.024 -0.289; C -0.911 -0.712 1.520; O -1.426 -1.225 2.388"}}, {"species": "Cp", "name": "cyclopentadienyl radical", "formula": "C5H5", "smiles": "[CH]1C=CC=C1", "spin": "doublet", "⟨S²⟩_in_ωB97M-V": 0.767}], "notes_on_the_results": {"doubts": ["ωB97M-V's reaction energy is 96 kJ/mol below CCSD(T)'s 394 (both electronic), so the main value is unsure.", "The reaction energy by ωB97M(2) lies 175 kJ/mol outside the range of ωB97M-V, PBE0-D3(BJ) and r²SCAN-D4. Either side may be wrong, as where one determinant describes a species badly.", "The methods disagree on the spin of FeI(CO)2: the doublet is lower in r²SCAN-D4 and ωB97M(2). Every value is for the quartet.", "CCSD(T) is unsure for FeCpI(CO)2, whose T1 diagnostic is 0.049."]}, "run_times": ["search over shapes, conformers and spins, with the learned potential OrbMol-v2, 3 runs (6 to 16 atoms): 20 to 77 s each on 4 vCPUs (AMD EPYC, Intel Xeon).", "PBE0-D3(BJ) relaxations and vibrations, in the DFT code (16 atoms): 2,030 s on 8 vCPUs (AMD EPYC).", "single points in four functionals, with PBE0's charges and bond orders, in the DFT code (16 atoms): 1,117 s on 8 vCPUs (AMD EPYC).", "PBE0-D3(BJ) relaxations and vibrations, in the DFT code, 2 runs (6 to 10 atoms): 28 to 5,591 s each on 4 vCPUs (AMD EPYC).", "single points in four functionals, with PBE0's charges and bond orders, in the DFT code, 3 runs (6 to 10 atoms): 54 to 297 s each on 4 vCPUs (AMD EPYC).", "PBE0 single points without and with spin–orbit coupling, in the DFT code (16 atoms): 92 s on 8 vCPUs (AMD EPYC).", "CCSD(T) in a triple-zeta basis, and MP2 in a quadruple-zeta one, in the DFT code (16 atoms): 35 s on one H200.", "PBE0 single points without and with spin–orbit coupling, in the DFT code, 2 runs (6 to 10 atoms): 14 to 102 s each on 4 vCPUs (AMD EPYC).", "CCSD(T) in a triple-zeta basis, and MP2 in a quadruple-zeta one, in the DFT code (6 atoms): 985 s on 16 vCPUs (AMD EPYC).", "CCSD(T) in a triple-zeta basis, and MP2 in a quadruple-zeta one, in the DFT code (10 atoms): 66 s on 8 vCPUs (AMD EPYC).", "PBE0-D3(BJ) single points of the two unrelaxed fragments, in the DFT code (6 atoms): 24 s on 8 vCPUs (AMD EPYC)."]}